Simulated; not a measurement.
{"formula": "K2BiF8", "space_group": "C2/m", "property": "magnetic ground state among collinear orders", "method": {"name": "r²SCAN", "program": "dft", "known_error": "On insulators without a U in our tests, it told rightly whether a magnet has a net moment or is an antiferromagnet in 124 of 135, missed measured ordered moments by 0.4 μB on average, and gave an order to 9 of 22 that really have none. Its competing phases and elements may have used any of our builds. Put on one zero, their energies agreed within 0.13 meV per atom in nine of ten, but about one magnetic run in fifty ended in another state."}, "notes": ["The moments are spins alone, and a site's is that within a sphere whose radius is about 0.4 of its atom's shortest bond.", "A label such as F2 counts that element's sites, in the structure's order.", "The values with spin–orbit coupling rest on a further run, with no atom moved and the spins started along c. All the others leave it out.", "Where the moments lie on non-metals, the gap in r²SCAN can be far narrower than a hybrid functional's."], "caution": "Some of these results are doubtful; see the notes after them.", "structure": {"cell": {"a": 10.71, "b": 7.914, "c": 4.905, "beta": 104.67}, "sites": [["K", "4i", 0.3332, 0, 0.5723], ["Bi", "2a", 0, 0, 0], ["F", "4i", 0.1145, 0, 0.7369], ["F", "4i", 0.4351, 0, 0.1142], ["F", "8j", 0.1172, 0.1742, 0.2318]], "relaxed_in": "r²SCAN", "starting_structure": "a calculated one from the Alexandria database"}, "values": {"magnetic_order": "ferromagnetic", "kind_of_order_is_decided_in_this_method": false, "net_moment_μB_per_formula_unit": 1.0, "magnetisation_T": 0.058, "site_moments_μB": {"F2": 0.48}, "with_spin_orbit": {"sizes_of_spin_moments_μB": {"F": {"from": 0.0, "to": 0.48}}, "net_spin_moment_μB_per_formula_unit": 1.0}, "without_it_on_the_same_k_points": {"sizes_of_spin_moments_μB": {"F": {"from": 0.0, "to": 0.48}}, "net_spin_moment_μB_per_formula_unit": 1.0}, "list_of_orders": [{"order": "spins opposed in none of the F2–F2 pairs at 3.69 Å and half at 5.51 Å", "energy_meV_per_magnetic_atom": 0.0}, {"order": "parallel spins", "energy_meV_per_magnetic_atom": 0}, {"order": "spins opposed in none of the F2–F2 pairs at 3.69 Å and all at 5.51 Å", "energy_meV_per_magnetic_atom": 0.0}, {"order": "spins opposed in all of the F2–F2 pairs at 3.69 Å and none at 5.51 Å", "energy_meV_per_magnetic_atom": 0.1}]}, "ground_state": {"method": "r²SCAN", "program": "dft", "energy_above_hull_meV_per_atom": 76}, "notes_on_the_results": {"notes": ["By their coarse meshes of k-points, the list's energies can be several meV off.", "The lowest orders that were compared lie within 1 meV per magnetic atom of each other, so in this method the crystal would order only below about 10 K, if at all, unless other pairs of spins couple more strongly.", "The magnetic order is undecided, since the lowest states are too close to rank with confidence. One of them has opposed spins and no net moment, and the values are for another.", "This is the lowest state found from 13 collinear starts. The list's distances and energies, per magnetic atom, are from rougher runs with fewer k-points, on the structure relaxed from parallel spins. With the full k-points, and relaxed only where that promised a gain, the best other state lies within 0.1 meV per magnetic atom of it. The list leaves out further states, from +0.1 up. The atoms that count as magnetic here are 1/4 of the F."]}}